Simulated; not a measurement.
{"formula": "ScFe2NiC", "space_group": "P4/mmm", "property": "Bader charges", "method": {"name": "r²SCAN, with Bader's analysis of the density", "program": "our DFT code", "known_error": "In our tests on over 100 crystals, our DFT code's and VASP's mean charges of an element differed by 0.01 e in the median, and by about 0.3 e at most, in perchlorates, where our DFT code's match a calculation with all the electrons."}, "notes": ["A Bader charge is not an oxidation state: in a salt it's usually smaller, and in an alloy it also counts how the atoms share the space.", "Our own script averages the atoms' charges, and gives any maximum of the density on a bond between two like atoms of a non-metal or metalloid to those atoms.", "Electrons between the atoms, as in an electride, count as an atom's unless the density has a maximum there.", "The remaining notes are on the crystal's structure and ground state.", "r²SCAN puts the magnetic metals Cr, Fe and Co too low in energy beside many of their compounds, so one that has been made can seem unstable, most of all where that element is among its competing phases.", "r²SCAN can give a metal moments that are too large, or that the real one lacks, and can choose the wrong order."], "caution": "The crystal's structure or ground state is in some doubt; see the notes after the results.", "structure": {"cell": {"a": 3.899, "c": 3.877}, "sites": [["Sc", "1a", 0, 0, 0], ["Fe", "2e", 0, 0.5, 0.5], ["Ni", "1c", 0.5, 0.5, 0], ["C", "1d", 0.5, 0.5, 0.5]], "relaxed_in": "r²SCAN", "starting_structure": "a calculated one from the Alexandria database"}, "values": {"mean_charges_e": {"Sc": 1.52, "Fe": 0.07, "Ni": -0.25, "C": -1.41}, "mean_basin_volumes_Å3": {"Sc": 10.2, "Fe": 13.0, "Ni": 13.3, "C": 9.4}}, "ground_state": {"method": "r²SCAN", "program": "our DFT code", "energy_above_hull_meV_per_atom": 190, "magnetic_order": "antiferromagnetic"}, "notes_on_the_results": {"notes": ["The remaining notes are on the crystal's structure and ground state.", "In its magnetic order, a distortion shifts atoms by up to 0.02 Å, which is averaged out in the structure that is given."]}, "run_times": {"this_property": ["Our DFT code, r²SCAN single point with Bader charges (20 atoms, 400 k-points, spin-polarised): 57 s on 16 vCPUs (Intel Xeon)."]}}